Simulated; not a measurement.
{"material": "Ba₀.₅Pb₀.₅Sn₀.₂₅Ti₀.₇₅O₃/Ba₀.₅Pb₀.₅SnO₃ on NdScO₃(001)", "family": "junctions of perovskite oxides", "design": {"substrate": "NdScO3", "face": "001", "first": "Ba0.5Pb0.5Sn0.25Ti0.75O3", "second": "Ba0.5Pb0.5SnO3"}, "junction": "Ba₀.₅Pb₀.₅Sn₀.₂₅Ti₀.₇₅O₃/Ba₀.₅Pb₀.₅SnO₃ on NdScO₃(001)", "structure": "perovskite", "substrate": "NdScO₃", "face": "(001)", "method": {"program": "dft", "version": "0.2.0 for most permittivities and relaxations of superlattices", "settings": "PAW at 520 eV. Each layer is relaxed in r²SCAN as a strained bulk crystal. Its band edges are those of a dielectric-dependent hybrid, which is PBE0 with its share of exact exchange set once to the inverse of the layer's electronic permittivity in r²SCAN. r²SCAN adds the shifts from a finer k-mesh and from spin–orbit coupling. The potentials at the atoms of an r²SCAN superlattice line up the two layers, whose middles are held while the interfaces relax, and the barriers are the mean of its two interfaces'."}, "check_against_measurements": {"summary": "The barrier for holes was compared with five measured junctions (Schafranek et al., 2011; Treske et al., 2015; Baniecki et al., 2017; Kim et al., 2019; Hoffmann et al., 2026), which are too few for a verdict. Two of the five are photoemission values that their authors think 0.3 and 0.4 eV too small, and two more junctions were left out since laboratories disagree. Its mean error was 0.58 eV in a value, more than the measured values' mean size of 0.34 eV, and 0.43 eV in a change between two junctions, which beats predicting no change (0.73 eV) only through one of the five. Two barriers calculated as 1.1 eV were measured as 0.16 and 0.30 eV, and one calculated as −0.54 eV as 0.15 eV. HSE06, which hadn't been chosen beforehand, did better on the same five, with 0.37 eV in a value and 0.16 eV in a change. The barrier for electrons did worse than predicting no change, with a mean error of 1.2 eV on six junctions, whose values were derived from valence offsets and gaps, or from tunnelling fits that their authors call underestimates (Kim et al., 2017 and 2019; Cho et al., 2021). Alloys and the gaps are unchecked.", "properties": {"barrier for holes": {"bar": "missed, with too few cases, an error in a change of 0.43 eV, against a bar of 0.35 and 0.73 for predicting no change, and an error in a value of 0.58 eV, against a bar of 0.17", "least_change_taken_as_resolved": "0.75 eV"}}, "failed": {"barrier for electrons": "an error in a change of 0.83 eV, against a bar of 0.13 and 0.27 for predicting no change"}}, "warnings": "An alloy is one small ordered cell, the interfaces are undoped, and the atoms don't vibrate. Whether a layer could be grown, or would relax its strain, separate or take another structure, is untested. Each bulk layer keeps a centre of inversion, so a ferroelectric is calculated unpolarised. The superlattice's free planes can polarise. In five junctions with a titanate, barring their moves in the plane changed the r²SCAN line-up by up to 0.05 eV. Relaxed in the DFT code's r²SCAN, eleven alloys' lattice constants lay from 0.1% below to 0.8% above the interpolated ones, so an alloy's strains can be out by that much. Two B cations in equal amounts are in rock-salt order, whose gap may be far from a random alloy's. The layers share an AO plane at one interface and a BO₂ plane at the other, and the barriers are the mean of the two. Those planes leave no charge even where the cations' valences differ, so any electron gas is left out.", "definitions": "The barrier for electrons is the second layer's conduction edge less the first's, and that for holes is the first's valence edge less the second's. Of the four methods, the last is the result, and the only one that the check against measurements speaks of. The substrate only sets the lattice in the plane. Strain is positive under tension, against a lattice that in an alloy is interpolated linearly between calculated ones.", "barriers_from_the_first_layer_into_the_second_eV": {"r²SCAN": {"electrons": 0.042, "holes": 0.079}, "HSE06": {"electrons": -0.219, "holes": 0.154}, "dielectric-dependent hybrid": {"electrons": -0.102, "holes": 0.329}, "that hybrid with spin–orbit coupling": {"electrons": -0.093, "holes": 0.333}}, "calculated_alignment": "between straddling and staggered, as one barrier is under 0.1 eV", "layers": [{"material": "Ba₀.₅Pb₀.₅Sn₀.₂₅Ti₀.₇₅O₃", "is_an_ordered_model_of_an_alloy": true, "strains_along_the_cell_vectors_in_the_plane_percent": [0.5, 0.5], "principal_strains_in_the_plane_percent": [0.5, 0.5], "strain_along_the_growth_percent": -0.27, "mean_bonds_A": {"Sn–O": 2.058, "Ti–O": 1.986}, "mean_B_O_B_angles_degrees": {"in the plane": 179.4, "across the plane": 179.9}, "electronic_permittivity_r2scan": 6.08, "share_of_exact_exchange": 0.164, "orbitals_of_the_edges_r2scan": {"valence": {"O 2p": 0.751, "Pb 6s": 0.244}, "conduction": {"Ti 3d": 0.999}}, "gap_eV": {"r²SCAN": 2.036, "HSE06": 2.889, "dielectric-dependent hybrid": 2.929, "that hybrid with spin–orbit coupling": 2.902}, "structure_before_relaxing_A": {"symbols": ["O", "O", "O", "O", "O", "O", "O", "O", "O", "O", "O", "O", "Sn", "Ti", "Ti", "Ti", "Ba", "Pb", "Ba", "Pb"], "cell": [[5.683, 0.0, 0.0], [0.0, 5.683, 0.0], [0.0, 0.0, 7.973336]], "positions": [[1.278675, 1.562825, -0.199343], [4.120175, 1.278675, 0.199343], [1.562825, 4.404325, -0.199343], [4.404325, 4.120175, 0.199343], [0.284137, 0.0, 1.993334], [2.557363, 2.8415, 1.993334], [1.278675, 1.562825, 4.186011], [4.120175, 1.278675, 3.787325], [1.562825, 4.404325, 4.186011], [4.404325, 4.120175, 3.787325], [-0.284137, 0.0, 5.980002], [3.125637, 2.8415, 5.980002], [0.0, 0.0, 0.0], [2.8415, 2.8415, 0.0], [0.0, 0.0, 3.986668], [2.8415, 2.8415, 3.986668], [2.8415, 0.0, 1.993334], [0.0, 2.8415, 1.993334], [2.8415, 0.0, 5.980002], [0.0, 2.8415, 5.980002]]}, "structure_after_relaxing_A": {"symbols": ["O", "O", "O", "O", "O", "O", "O", "O", "O", "O", "O", "O", "Sn", "Ti", "Ti", "Ti", "Ba", "Pb", "Ba", "Pb"], "cell": [[5.683, 0.0, 0.0], [0.0, 5.683, 0.0], [0.000369, 0.000135, 7.975061]], "positions": [[1.453864, 1.459234, 7.974794], [4.229337, 1.458946, -0.000392], [1.454032, 4.224189, 7.975453], [4.229504, 4.2239, 0.000266], [0.000396, 0.000818, 2.054974], [2.840092, 2.841262, 2.018695], [1.408389, 1.434034, 3.987767], [4.274928, 1.433972, 3.987696], [1.408441, 4.249162, 3.987365], [4.27498, 4.249101, 3.987294], [5.682973, -0.000683, 5.920086], [2.843277, 2.841873, 5.956365], [-0.0, -0.0, -0.0], [2.8415, 2.8415, -0.0], [0.000184, 6.7e-05, 3.98753], [2.841684, 2.841567, 3.98753], [2.842124, -6.1e-05, 2.014635], [0.00347, 2.84096, 2.062407], [2.841245, 0.000196, 5.960426], [-0.003102, 2.842175, 5.912654]]}}, {"material": "Ba₀.₅Pb₀.₅SnO₃", "is_an_ordered_model_of_an_alloy": true, "strains_along_the_cell_vectors_in_the_plane_percent": [-2.03, -2.03], "principal_strains_in_the_plane_percent": [-2.03, -2.03], "strain_along_the_growth_percent": 2.28, "mean_bonds_A": {"Sn–O": 2.055}, "mean_B_O_B_angles_degrees": {"in the plane": 163.1, "across the plane": 173.7}, "electronic_permittivity_r2scan": 4.89, "share_of_exact_exchange": 0.205, "orbitals_of_the_edges_r2scan": {"valence": {"O 2s": 0.008, "O 2p": 0.705, "Sn 5p": 0.018, "Pb 6s": 0.262, "Pb 6p": 0.006}, "conduction": {"O 2s": 0.178, "O 2p": 0.172, "Sn 5s": 0.607, "Ba 6s": 0.014, "Pb 6s": 0.025}}, "gap_eV": {"r²SCAN": 2.157, "HSE06": 2.824, "dielectric-dependent hybrid": 3.157, "that hybrid with spin–orbit coupling": 3.142}, "structure_before_relaxing_A": {"symbols": ["O", "O", "O", "O", "O", "O", "O", "O", "O", "O", "O", "O", "Sn", "Sn", "Sn", "Sn", "Ba", "Pb", "Ba", "Pb"], "cell": [[5.683, 0.0, 0.0], [0.0, 5.683, 0.0], [0.0, 0.0, 8.304774]], "positions": [[1.278675, 1.562825, -0.207641], [4.120175, 1.278675, 0.207641], [1.562825, 4.404325, -0.207641], [4.404325, 4.120175, 0.207641], [0.28412, 0.0, 2.076194], [2.55738, 2.8415, 2.076194], [1.562825, 1.278675, 4.360028], [4.404325, 1.562825, 3.944746], [1.278675, 4.120175, 4.360028], [4.120175, 4.404325, 3.944746], [-0.28412, 0.0, 6.228581], [3.12562, 2.8415, 6.228581], [0.0, 0.0, 0.0], [2.8415, 2.8415, 0.0], [0.0, 0.0, 4.152387], [2.8415, 2.8415, 4.152387], [2.8415, 0.0, 2.076194], [0.0, 2.8415, 2.076194], [2.8415, 0.0, 6.228581], [0.0, 2.8415, 6.228581]]}, "structure_after_relaxing_A": {"symbols": ["O", "O", "O", "O", "O", "O", "O", "O", "O", "O", "O", "O", "Sn", "Sn", "Sn", "Sn", "Ba", "Pb", "Ba", "Pb"], "cell": [[5.683, 0.0, 0.0], [0.0, 5.683, 0.0], [0.0, -0.02775, 8.389923]], "positions": [[1.204681, 1.610458, 8.340498], [4.059692, 1.219964, 0.035778], [1.623308, 4.435286, 8.354146], [4.478319, 4.044792, 0.049425], [0.06026, -0.006937, 2.097481], [2.67017, 2.834563, 2.097481], [1.623308, 1.20609, 4.230739], [4.478319, 1.624333, 4.145536], [1.204681, 4.030918, 4.244387], [4.059692, 4.449161, 4.159184], [5.62274, -0.020812, 6.292442], [3.01283, 2.820688, 6.292442], [-0.0, 0.0, -0.0], [2.8415, 2.8415, -0.0], [-0.0, -0.013875, 4.194962], [2.8415, 2.827625, 4.194962], [2.856314, -0.006937, 2.097481], [0.107411, 2.834563, 2.097481], [2.826686, -0.020812, 6.292442], [-0.107411, 2.820688, 6.292442]]}}], "superlattice": {"thicknesses_A": {"Ba₀.₅Pb₀.₅Sn₀.₂₅Ti₀.₇₅O₃": 21.9, "Ba₀.₅Pb₀.₅SnO₃": 27.3}, "atoms_held": [1, 3, 6, 8, 11, 14, 17, 20, 23, 26, 29, 31, 34, 36, 39, 42, 45, 48, 51, 53, 56, 59, 63, 66, 70, 73, 76, 79, 82, 85, 89, 92, 95, 98, 102, 105, 108, 111, 115, 118], "structure_before_relaxing_A": {"symbols": ["O", "O", "O", "O", "O", "O", "O", "O", "O", "O", "O", "O", "O", "O", "O", "O", "O", "O", "O", "O", "O", "O", "O", "O", "O", "O", "O", "O", "O", "O", "O", "O", "O", "Sn", "Sn", "Sn", "Ti", "Ti", "Ti", "Ti", "Ti", "Ti", "Ti", "Ti", "Ba", "Ba", "Ba", "Pb", "Pb", "Pb", "Ba", "Ba", "Pb", "Pb", "Pb", "O", "O", "O", "O", "O", "O", "O", "O", "O", "O", "O", "O", "O", "O", "O", "O", "O", "O", "O", "O", "O", "O", "O", "O", "O", "O", "O", "O", "O", "O", "O", "O", "O", "O", "O", "O", "O", "O", "O", "Sn", "Sn", "Sn", "Sn", "Sn", "Sn", "Sn", "Sn", "Sn", "Sn", "Sn", "Sn", "Sn", "Ba", "Ba", "Ba", "Pb", "Pb", "Pb", "Ba", "Ba", "Ba", "Ba", "Pb", "Pb", "Pb"], "cell": [[5.683, 0.0, 0.0], [0.0, 5.683, 0.0], [0.001015, -0.089816, 49.198668]], "positions": [[1.45451, 1.369283, 49.198401], [1.453864, 1.459234, 7.974794], [1.454233, 1.459369, 15.949855], [4.229706, 1.459081, 7.974669], [4.230075, 1.459216, 15.94973], [1.453663, 4.224054, 0.000392], [1.454032, 4.224189, 7.975453], [1.454401, 4.224324, 15.950514], [4.229873, 4.224035, 7.975327], [4.230242, 4.22417, 15.950388], [0.000396, 0.000818, 2.054974], [0.000765, 0.000953, 10.030035], [0.001134, 0.001088, 18.005096], [2.840092, 2.841262, 2.018695], [2.840461, 2.841397, 9.993756], [2.84083, 2.841532, 17.968817], [1.408389, 1.434034, 3.987767], [1.408758, 1.434169, 11.962828], [1.409127, 1.434304, 19.937889], [4.274928, 1.433972, 3.987696], [4.275297, 1.434107, 11.962757], [4.275666, 1.434242, 19.937818], [1.408441, 4.249162, 3.987365], [1.40881, 4.249297, 11.962426], [1.409179, 4.249432, 19.937487], [4.27498, 4.249101, 3.987294], [4.275349, 4.249236, 11.962355], [4.275718, 4.249371, 19.937416], [5.682973, -0.000683, 5.920086], [0.000342, -0.000548, 13.895147], [2.843277, 2.841873, 5.956365], [2.843646, 2.842008, 13.931426], [2.844015, 2.842143, 21.906487], [0.0, 0.0, 0.0], [0.000369, 0.000135, 7.975061], [0.000738, 0.00027, 15.950122], [2.841869, 2.841635, 7.975061], [2.842238, 2.84177, 15.950122], [0.000184, 6.7e-05, 3.98753], [0.000553, 0.000202, 11.962591], [0.000922, 0.000337, 19.937652], [2.841684, 2.841567, 3.98753], [2.842053, 2.841702, 11.962591], [2.842422, 2.841837, 19.937652], [2.842124, -6.1e-05, 2.014635], [2.842493, 7.4e-05, 9.989696], [2.842862, 0.000209, 17.964757], [0.00347, 2.84096, 2.062407], [0.003839, 2.841095, 10.037468], [0.004208, 2.84123, 18.012529], [2.841245, 0.000196, 5.960426], [2.841614, 0.000331, 13.935487], [5.679898, 2.842175, 5.912654], [5.680267, 2.84231, 13.887715], [5.680636, 2.842445, 21.862776], [1.205696, 1.631641, 23.979473], [1.205696, 1.603891, 32.369396], [1.205696, 1.576141, 40.759319], [4.060707, 1.213397, 24.064676], [4.060707, 1.185647, 32.454599], [4.060707, 1.157897, 40.844522], [4.059692, 1.219964, 0.035778], [1.624323, 4.456469, 23.993121], [1.624323, 4.428719, 32.383044], [1.624323, 4.400969, 40.772967], [4.479334, 4.038225, 24.078323], [4.479334, 4.010475, 32.468246], [4.479334, 3.982725, 40.858169], [4.478319, 4.044792, 0.049425], [0.061275, -0.013504, 26.126379], [0.061275, -0.041254, 34.516302], [0.061275, -0.069004, 42.906225], [2.671185, 2.827996, 26.126379], [2.671185, 2.800246, 34.516302], [2.671185, 2.772496, 42.906225], [1.624323, 1.199523, 28.259637], [1.624323, 1.171773, 36.64956], [1.624323, 1.144023, 45.039483], [4.479334, 1.617766, 28.174434], [4.479334, 1.590016, 36.564357], [4.479334, 1.562266, 44.95428], [1.205696, 4.024351, 28.273285], [1.205696, 3.996601, 36.663208], [1.205696, 3.968851, 45.053131], [4.060707, 4.442594, 28.188082], [4.060707, 4.414844, 36.578005], [4.060707, 4.387094, 44.967928], [5.623755, 0.000371, 21.931417], [5.623755, -0.027379, 30.32134], [5.623755, -0.055129, 38.711263], [5.623755, -0.082879, 47.101186], [3.013845, 2.814121, 30.32134], [3.013845, 2.786371, 38.711263], [3.013845, 2.758621, 47.101186], [0.001015, -0.006567, 24.028898], [0.001015, -0.034317, 32.418821], [0.001015, -0.062067, 40.808744], [2.842515, 2.834933, 24.028898], [2.842515, 2.807183, 32.418821], [2.842515, 2.779433, 40.808744], [2.8415, 2.8415, -0.0], [0.001015, -0.020442, 28.22386], [0.001015, -0.048192, 36.613783], [0.001015, -0.075942, 45.003706], [2.842515, 2.821058, 28.22386], [2.842515, 2.793308, 36.613783], [2.842515, 2.765558, 45.003706], [2.857329, -0.013504, 26.126379], [2.857329, -0.041254, 34.516302], [2.857329, -0.069004, 42.906225], [0.108426, 2.827996, 26.126379], [0.108426, 2.800246, 34.516302], [0.108426, 2.772496, 42.906225], [2.827701, 0.000371, 21.931417], [2.827701, -0.027379, 30.32134], [2.827701, -0.055129, 38.711263], [2.827701, -0.082879, 47.101186], [5.576604, 2.814121, 30.32134], [5.576604, 2.786371, 38.711263], [5.576604, 2.758621, 47.101186]]}, "structure_after_relaxing_A": {"symbols": ["O", "O", "O", "O", "O", "O", "O", "O", "O", "O", "O", "O", "O", "O", "O", "O", "O", "O", "O", "O", "O", "O", "O", "O", "O", "O", "O", "O", "O", "O", "O", "O", "O", "Sn", "Sn", "Sn", "Ti", "Ti", "Ti", "Ti", "Ti", "Ti", "Ti", "Ti", "Ba", "Ba", "Ba", "Pb", "Pb", "Pb", "Ba", "Ba", "Pb", "Pb", "Pb", "O", "O", "O", "O", "O", "O", "O", "O", "O", "O", "O", "O", "O", "O", "O", "O", "O", "O", "O", "O", "O", "O", "O", "O", "O", "O", "O", "O", "O", "O", "O", "O", "O", "O", "O", "O", "O", "O", "O", "Sn", "Sn", "Sn", "Sn", "Sn", "Sn", "Sn", "Sn", "Sn", "Sn", "Sn", "Sn", "Sn", "Ba", "Ba", "Ba", "Pb", "Pb", "Pb", "Ba", "Ba", "Ba", "Ba", "Pb", "Pb", "Pb"], "cell": [[5.683, 0.0, 0.0], [0.0, 5.683, 0.0], [0.001015, -0.089816, 49.198668]], "positions": [[1.243286, 1.529881, 49.114555], [1.453864, 1.459234, 7.974794], [1.479899, 1.44624, 15.932306], [4.229706, 1.459081, 7.974669], [4.263833, 1.479121, 15.967235], [1.619881, 4.448359, -0.054007], [1.454032, 4.224189, 7.975453], [1.472272, 4.231955, 15.937976], [4.229873, 4.224035, 7.975327], [4.229027, 4.233707, 15.941373], [0.022333, 0.090362, 2.035126], [0.000765, 0.000953, 10.030035], [0.011383, 0.123934, 18.016498], [2.708023, 2.825398, 2.044091], [2.840461, 2.841397, 9.993756], [2.908339, 2.853201, 17.970033], [1.34739, 1.43734, 4.009022], [1.408758, 1.434169, 11.962828], [1.47959, 1.472384, 19.965546], [4.210328, 1.457847, 4.001571], [4.275297, 1.434107, 11.962757], [4.306265, 1.540405, 19.927227], [1.354838, 4.28937, 3.999495], [1.40881, 4.249297, 11.962426], [1.418184, 4.305798, 19.963456], [4.212382, 4.270558, 3.983939], [4.275349, 4.249236, 11.962355], [4.28489, 4.355085, 19.947809], [5.680643, 0.047035, 5.925516], [0.000342, -0.000548, 13.895147], [2.74066, 2.845559, 5.960078], [2.843646, 2.842008, 13.931426], [2.939593, 2.838524, 21.916882], [0.012278, 0.00239, -0.055566], [0.000369, 0.000135, 7.975061], [0.000202, -0.016693, 15.95711], [2.841869, 2.841635, 7.975061], [2.803268, 2.845991, 15.939518], [0.111012, -0.033904, 3.982048], [0.000553, 0.000202, 11.962591], [-0.01041, -0.151085, 19.968654], [3.018445, 2.835574, 4.007585], [2.842053, 2.841702, 11.962591], [2.76972, 2.755595, 19.940332], [2.893836, -0.014813, 2.030029], [2.842493, 7.4e-05, 9.989696], [2.824637, -0.030312, 17.964669], [0.21919, 2.738511, 2.06145], [0.003839, 2.841095, 10.037468], [-0.213188, 2.663889, 17.99306], [2.886391, -0.006673, 5.972952], [2.841614, 0.000331, 13.935487], [5.908583, 2.772747, 5.93261], [5.680267, 2.84231, 13.887715], [5.554786, 2.660494, 21.889231], [1.224113, 1.612326, 24.006693], [1.205696, 1.603891, 32.369396], [1.202078, 1.580142, 40.72826], [4.087798, 1.243184, 24.042044], [4.060707, 1.185647, 32.454599], [4.064539, 1.163991, 40.823266], [4.083568, 1.230281, -0.061012], [1.613918, 4.455768, 23.990474], [1.624323, 4.428719, 32.383044], [1.622522, 4.402771, 40.774253], [4.450229, 4.072979, 24.032507], [4.479334, 4.010475, 32.468246], [4.47022, 3.993145, 40.863162], [4.474976, 4.068731, -0.000612], [0.051779, -0.143263, 26.124556], [0.061275, -0.041254, 34.516302], [0.062286, 0.070656, 42.882311], [2.683234, 2.866518, 26.119579], [2.671185, 2.800246, 34.516302], [2.684867, 2.733861, 42.884476], [1.628698, 1.196712, 28.234209], [1.624323, 1.171773, 36.64956], [1.623713, 1.148666, 45.026584], [4.483716, 1.62473, 28.143686], [4.479334, 1.590016, 36.564357], [4.476234, 1.5513, 44.962755], [1.199766, 4.023223, 28.289671], [1.205696, 3.996601, 36.663208], [1.217431, 3.975743, 44.982936], [4.05184, 4.455039, 28.201597], [4.060707, 4.414844, 36.578005], [4.077035, 4.378682, 44.91821], [5.661, 0.130335, 21.914438], [5.623759, 0.10023, 30.317316], [5.623755, -0.055129, 38.711263], [5.650494, -0.223707, 47.057714], [3.008854, 2.787246, 30.317718], [3.013845, 2.786371, 38.711263], [2.996409, 2.802218, 47.057528], [0.004257, -0.009794, 24.028435], [0.001015, -0.034317, 32.418821], [-6.7e-05, -0.065788, 40.793853], [2.836934, 2.843247, 24.016826], [2.842515, 2.807183, 32.418821], [2.840814, 2.779181, 40.798658], [2.867833, 2.846506, -0.05347], [-0.000326, -0.01811, 28.219867], [0.001015, -0.048192, 36.613783], [0.008763, -0.0757, 44.970028], [2.842826, 2.825432, 28.217531], [2.842515, 2.793308, 36.613783], [2.847331, 2.764897, 44.971974], [2.861276, 0.00924, 26.112137], [2.857329, -0.041254, 34.516302], [2.858599, -0.082579, 42.885121], [0.106807, 2.934206, 26.116361], [0.108426, 2.800246, 34.516302], [0.098111, 2.670454, 42.884349], [2.835895, -0.02363, 21.927582], [2.824358, -0.037816, 30.318083], [2.827701, -0.055129, 38.711263], [2.840787, -0.071663, 47.061395], [5.578857, 2.714229, 30.316882], [5.576604, 2.786371, 38.711263], [5.597719, 2.866396, 47.062181]]}}, "run_times": ["r²SCAN relaxation of a strained layer in the DFT code, 4 runs (20 atoms): 53 to 78 s each on 16 vCPUs (AMD EPYC, Intel Xeon).", "r²SCAN bands and permittivity of a strained layer in the DFT code, 2 runs (20 atoms): 149 to 201 s each on 16 vCPUs (Intel Xeon).", "r²SCAN, HSE06, dielectric-dependent hybrid and spin–orbit levels of a strained layer in the DFT code, 2 runs (20 atoms): 133 to 239 s each on 16 vCPUs (AMD EPYC, Intel Xeon).", "r²SCAN relaxation of the superlattice (120 atoms): 668 s on 16 vCPUs (Intel Xeon)."]}